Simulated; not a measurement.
{"formula": "Ag6BrF7", "space_group": "R3", "property": "orbital make-up of the electronic states", "method": {"name": "r²SCAN, with Löwdin's projections of the states", "program": "our DFT code", "known_error": "In our tests on 61 crystals, our DFT code and VASP agreed within 0.05 eV on a centre and 1 point on a share nine times in ten, but another choice of orbitals often changes a share by 10 to 60% of itself, and typically moves a centre by 0.1 eV, or by 0.3 for an early metal's d and 0.7 for a metal's p."}, "notes": ["Our DFT code projects the states on free atoms' orbitals, made orthogonal by Löwdin's method, and our own script averages over energy, so counts and shares are approximate.", "A shell's centre is the mean energy of the middle 80% of its filled states, over all its element's atoms, and its marks are the means around their 10% and 90% points. Its count includes its share of the bonds, so a formally empty shell has one too.", "What a shell has below the lowest energy that is counted, as in the 2s bands of N, O and F, is left out, so its count can be short.", "Energies are from the valence-band top, and states are counted down to −12 eV. A shell may have gaps between its marks, so its centre is a mean and needn't be a level. Weight in a distant band can pull a mark far out, and the centre too.", "The shares of the highest filled and the lowest empty state are means over any states that are degenerate with them. Those within 0.3 eV can differ, since a flatter band nearby can outweigh that state.", "The rest of the states lies in shells that aren't named, such as most elements' outer s, or in no orbital, as between the atoms. Most metals' empty p shells aren't projected on, so their neighbours' counts and shares take in part of that weight.", "These states are calculated without spin–orbit coupling, which would split Br 4p.", "The remaining notes are on the crystal's structure and ground state.", "r²SCAN puts Cu's and Ag's filled d levels too high, so such a compound's gap is typically 1 to 2 eV too narrow, and can close."], "caution": "The crystal's structure or ground state is in some doubt; see the notes after the results.", "values": {"filled_shells": {"Ag 4d": {"electrons_per_atom": 9.7, "centre_eV": -1.89, "lower_mark_eV": -4.2, "upper_mark_eV": -0.7}, "Br 4p": {"electrons_per_atom": 5.2, "centre_eV": -3.93, "lower_mark_eV": -5.7, "upper_mark_eV": -0.5}, "F 2p": {"electrons_per_atom": 5.7, "centre_eV": -3.57, "lower_mark_eV": -5.0, "upper_mark_eV": -1.0}}, "shares_within_0.3_eV_of_the_valence_band_top_percent": {"Ag 4d": 59, "F 2p": 23, "Br 4p": 15, "the rest": 4}, "shares_within_0.3_eV_of_the_conduction_band_bottom_percent": {"Ag 4d": 55, "F 2p": 29, "Br 4p": 13, "the rest": 3}, "shares_of_the_highest_filled_state_percent": {"Ag 4d": 57, "F 2p": 24, "Br 4p": 17, "the rest": 3}, "shares_of_the_lowest_empty_state_percent": {"Ag 4d": 56, "F 2p": 28, "Br 4p": 14, "the rest": 3}}, "structure": {"cell": {"a": 7.049, "c": 15.51}, "sites": [["Ag", "9b", 0.0052, 0.3138, 0], ["Ag", "9b", -0.001, 0.6459, 0.1808], ["Br", "3a", 0, 0, 0.6004], ["F", "3a", 0, 0, 0.9546], ["F", "9b", 0.0153, 0.7559, 0.3605], ["F", "9b", 0.0498, 0.36, 0.8234]], "relaxed_in": "r²SCAN", "starting_structure": "a calculated one from the Alexandria database"}, "ground_state": {"method": "r²SCAN", "program": "our DFT code", "energy_above_hull_meV_per_atom": 43, "magnetic_order": "none"}, "notes_on_the_results": {"notes": ["The remaining notes are on the crystal's structure and ground state.", "Started from a learned potential's guess instead, DFT relaxes the crystal into another form, with space group P1 and 16.29 Å³ per atom, which is 10 meV per atom lower, and which the energy above the hull doesn't count."]}, "run_times": {"this_property": ["Our DFT code, r²SCAN single point with density of states (14 atoms, 5×5×5 k-mesh, 10×10×10 k-mesh for the density of states): 23 s on 16 vCPUs (AMD EPYC)."]}}